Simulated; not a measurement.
{"formula": "Ba2MgReO6", "space_group": "Fm-3m", "property": "surface energy and work function", "of": {"face": "(1 1 0)", "termination": "2 O, with Ba2MgReO2 at 1.36 Å beneath it as cut"}, "method": {"name": "r²SCAN on a slab", "program": "dft", "known_error": "In our r²SCAN tests on four faces of Fe and Ni, work functions were 0.25 to 1.0 eV too low, and Fe's mean surface energy matched measurement; other magnets' are untested."}, "notes": ["The slab was started in the crystal's magnetic order, and no other was tried at the face.", "The surface stress is rough: in our test on one face of a metal, it went from 0.8 to 1.9 N/m with the mesh and the thickness.", "The moments are sizes, for each element's outermost atoms, however deep those lie. Each is within a sphere whose radius is about 0.4 of its atom's shortest bond, so a change in that bond at the face changes the value by that alone.", "The cut parts a slightly buckled plane of atoms, and a face that ends in the whole plane can have very different values.", "The cut breaks 26.0 Ba–O (2.86 Å) and 8.7 Mg–O (2.12 Å) bonds per nm², for the two new faces together.", "The slab is bare and stoichiometric. A learned potential (PET-OMat) chose its cut and starting positions, from which r²SCAN relaxed it. A reconstruction may have been missed, and no other thickness was tried.", "The values leave out spin–orbit coupling.", "The remaining notes are on the crystal's structure and ground state.", "Without a U, r²SCAN can turn an insulating oxide or halide with moments into a metal.", "The magnetic orders were compared without spin–orbit coupling, which is strong on Re, and can change which is lowest.", "r²SCAN can give a metal moments that are too large, or that the real one lacks, and can choose the wrong order."], "caution": "The crystal's structure or ground state is in some doubt; see the notes after the results.", "structure": {"cell": {"a": 8.084}, "sites": [["Ba", "8c", 0.25, 0.25, 0.25], ["Mg", "4a", 0, 0, 0], ["Re", "4b", 0.5, 0.5, 0.5], ["O", "24e", 0.2616, 0, 0]], "relaxed_in": "r²SCAN", "starting_structure": "a measured one from the Crystallography Open Database", "slab": {"atoms": 40, "thickness_A": 11.4, "surface_cell": {"a": 5.72, "b": 8.08, "gamma": 90.0}}}, "values": {"surface_energy_J_per_m2": 1.08, "work_function_eV": 3.48, "tensile_surface_stress_averaged_over_directions_N_per_m": 0.3, "outer_atoms_move_out_from_slab_middle_A": {"O": -0.13}, "moment_within_spheres_of_topmost_atoms_μB": {"Re": 0.27}, "their_moment_within_spheres_in_the_crystal_μB": {"Re": 0.47}}, "ground_state": {"method": "r²SCAN", "program": "dft", "energy_above_hull_meV_per_atom": 0, "magnetic_order": "ferromagnetic"}, "notes_on_the_results": {"notes": ["The remaining notes are on the crystal's structure and ground state.", "The Re ions lie on a symmetry axis and, by a rough count from the net moment, may have their d level partly filled. Uniform strains that split it led to no clearly lower state, but no run started from a Jahn–Teller distortion that alternates from ion to ion. So r²SCAN could have missed a gap that needs such a distortion, or an order of the orbitals or charges."]}, "run_times": {"this_property": ["The learned potential PET-OMat, first guess at the structure, which DFT may not use (10 atoms): 10 s on 4 vCPUs (AMD EPYC).", "The learned potential PET-OMat, screening and relaxations of candidate slabs, 3 runs (at most 96 atoms): from 63 s (1 face) to 3.5 min (7 faces) on 16 vCPUs, summing to 7.2 min.", "r²SCAN relaxation in a fixed cell, 5 runs (spin-polarised, cell with vacuum): from 44 s (30 atoms, 49 k-points, 7 steps) to 2.8 min (60 atoms, 28 k-points, 9 steps) on 16 vCPUs (AMD EPYC), summing to 7.3 min.", "r²SCAN single point, 8 runs (spin-polarised): from 37 s (10 atoms, 1,700 k-points) to 2.3 min (20 atoms, 840 k-points) on 16 vCPUs (AMD EPYC), summing to 10 min.", "r²SCAN single point (10 atoms, 1,400 k-points, spin-polarised): 2.1 min on 4 vCPUs (AMD EPYC).", "Together these used 6.8 vCPU-hours.", "These runs were for 5 cuts of its faces together."]}}